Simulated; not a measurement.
{"material": "amorphous Zr₃₇La₃₁Al₂₅Nb₇ oxide", "nominal_atomic_percent": {"Al": 9.07, "La": 11.25, "Nb": 2.54, "O": 63.7, "Zr": 13.43}, "how_its_cells_were_made": "The learned potential PET-MAD-S 1.6 cooled 6 melts of about 99 atoms (starting temperature 3800 to 4500 K) at 84 to 98 K/ps, with its pressure corrected to DFT's, to 45% of their starting temperature, and then to 300 K in a few ps. VASP, in r²SCAN+rVV10 without spin, then relaxed each glass's atoms and volume at 0 K. Springs kept the hot anions from pairing. So fast a quench leaves more disorder than a real glass has, and the composition may really crystallise or unmix.", "cell": "Number 6 of 6. One cell's values scatter about the glass's.", "atoms_in_the_cell": {"Al": 9, "La": 11, "Nb": 2, "O": 61, "Zr": 13}, "structure": {"method": "A learned potential's quench, last relaxed in r²SCAN+rVV10 by our DFT code.", "cubic_cell_side_angstrom": 10.97, "positions_angstrom": {"Al": [[2.11, 3.09, 10.07], [4.92, 3.72, 0.5], [4.0, 5.13, 9.2], [8.21, 5.24, 8.26], [7.94, 6.85, 4.47], [1.14, 9.66, 5.89], [10.26, 4.7, 3.76], [10.1, 8.75, 9.67], [6.87, 9.69, 2.71]], "La": [[3.25, 8.02, 8.0], [10.36, 7.22, 1.9], [0.81, 1.84, 4.64], [3.23, 1.46, 7.58], [9.03, 10.68, 0.8], [6.18, 0.69, 5.93], [9.25, 3.5, 0.5], [6.83, 7.37, 10.72], [3.3, 7.29, 0.94], [10.08, 0.5, 7.9], [4.22, 1.35, 2.34]], "Nb": [[1.34, 9.85, 2.49], [0.49, 4.23, 7.03]], "O": [[2.66, 6.26, 9.6], [9.97, 5.5, 7.99], [7.83, 4.05, 9.53], [10.53, 3.44, 2.57], [0.15, 7.43, 9.29], [1.83, 3.2, 6.29], [5.91, 2.34, 0.03], [1.51, 7.92, 2.95], [5.33, 3.79, 2.22], [9.11, 8.46, 0.1], [5.49, 0.8, 8.67], [0.73, 10.53, 4.26], [6.79, 9.39, 9.07], [3.89, 0.09, 5.75], [6.58, 9.8, 0.94], [1.08, 8.79, 7.47], [7.48, 4.43, 6.88], [2.4, 2.6, 3.13], [7.86, 1.61, 7.45], [4.65, 8.29, 10.18], [3.15, 3.25, 0.64], [9.59, 1.05, 5.26], [10.55, 8.76, 5.46], [6.51, 5.82, 4.66], [8.57, 1.45, 10.2], [10.22, 3.94, 5.3], [10.3, 9.48, 2.49], [9.31, 8.92, 8.11], [4.13, 7.55, 3.64], [5.06, 5.24, 10.6], [7.8, 8.39, 3.56], [3.07, 10.25, 3.11], [0.67, 3.62, 0.11], [1.66, 9.01, 0.63], [7.1, 2.49, 4.78], [7.96, 9.98, 5.99], [1.1, 0.35, 6.64], [3.15, 5.47, 2.5], [0.85, 5.41, 3.55], [9.66, 5.62, 0.1], [1.0, 6.07, 6.27], [5.4, 8.69, 6.41], [3.78, 0.15, 0.43], [5.63, 10.43, 3.69], [1.26, 4.22, 8.75], [3.25, 10.2, 9.01], [5.78, 6.81, 1.74], [10.8, 10.34, 9.94], [2.5, 8.47, 5.47], [8.55, 7.18, 6.1], [3.91, 5.29, 4.99], [10.26, 2.8, 7.48], [9.06, 5.9, 3.46], [1.21, 6.04, 0.89], [7.42, 6.77, 8.54], [1.62, 1.51, 9.48], [4.66, 5.79, 7.73], [1.06, 0.45, 1.4], [5.01, 2.83, 6.64], [8.16, 10.94, 2.93], [3.6, 3.42, 9.11]], "Zr": [[4.26, 9.28, 4.72], [7.3, 8.5, 7.33], [5.15, 5.59, 3.14], [1.67, 4.09, 1.97], [0.53, 5.66, 10.03], [2.37, 6.56, 4.37], [9.33, 10.14, 4.44], [1.88, 10.76, 10.51], [8.53, 2.87, 5.97], [5.43, 4.69, 6.25], [5.15, 10.27, 10.07], [10.5, 7.46, 7.07], [6.95, 2.19, 9.27]]}}, "density": {"method": "The volume that VASP's r²SCAN+rVV10 gave after the learned potential's quench.", "known_error": "It was 4% from the measured density (root mean square) in 45 oxide glasses and dense films.", "g_per_cm3": 5.18}, "thermal_conductivity": {"method": "Calculated by the harmonic theory of Allen and Feldman, in r²SCAN+rVV10 without spin, by our plane-wave PAW DFT code. That relaxed the cell's atoms again at its volume, to 0.003 eV/Å, and found its force constants by perturbation theory, at 500 eV and Γ. They were interpolated to 4×4×4 wavevectors, with the long-ranged forces of the Born charges. A mode's diffusivity sums its couplings to the others by the heat flux, and we gave that sum's delta function a Gaussian's standard deviation of 1.1 meV, which is four spacings of the lower half of the modes. The modes have Bose–Einstein statistics, and the structure is frozen at every temperature. Anharmonicity, the long free paths of sound waves, any electrons' heat and a film's interfaces are left out.", "known_error": "It usually reads low, and it failed its check on films. For about 55 bulk oxide glasses at room temperature, it gave a median 0.8 of the measured value, and 0.65 to 1.1 for eight in ten. About a quarter of those were measured as diffusivities, which we multiplied by our own heat capacities. For 19 oxide and nitride films the median was 0.8 too, but that range was 0.5 to 1.6, and it predicted the changes between one laboratory's films no better than assuming none. In–Zn and In–Ga–Zn oxides read 0.45 to 0.75, and no oxide of Hf or Zr could be checked. Other temperatures are nearly unchecked, and the cold values can be much lower still, as Si₃N₄'s was at 100 K.", "at_300_k_w_per_m_k": 0.819, "along_x_y_and_z_at_300_k_w_per_m_k": [0.823, 0.8, 0.836], "by_temperature_w_per_m_k": {"100 K": 0.391, "150 K": 0.554, "200 K": 0.673, "250 K": 0.759, "300 K": 0.819, "400 K": 0.895, "500 K": 0.937, "600 K": 0.963}}, "dielectric_response": {"method": "Perturbation theory in r²SCAN+rVV10 by our DFT code, on a shifted 2×2×2 mesh, with the ions' part from the harmonic modes at Γ. One soft mode can dominate that part in a cell.", "known_error": "These weren't themselves checked against measurements. In 356 oxide cells both constants were a median 2% above those of a method in VASP, whose static constant erred by about 25% against measured oxides. That one was 1.6 to 1.8 times too high for five of nine films with much La or Zr, and only 0.4 to 0.6 of the four highest measured constants, those of Nb₂O₅, SrTa₂O₆, LaLuO₃ and a bismuth borate.", "electronic_dielectric_constant": 4.05, "static_dielectric_constant": 33.6, "mean_born_charges_e": {"Al": 2.82, "La": 4.16, "Nb": 5.78, "O": -2.41, "Zr": 4.96}}, "run_times": ["r²SCAN+rVV10 relaxation, perturbation theory with a field and Allen–Feldman sums in our DFT code (96 atoms): 430 s on 16 vCPUs (AMD EPYC)."]}